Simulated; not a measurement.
{"formula": "LiH2SI", "space_group": "Pmma", "property": "relaxed structure and formation energy", "method": {"name": "r²SCAN+rVV10", "program": "dft", "known_error": "On layered crystals in our tests, it missed measured formation enthalpies by 0.08 eV per atom and volumes by 1.9% on average. Its competing phases and elements may have used any of our builds. Put on one zero, their energies agreed within 0.13 meV per atom in nine of ten, but about one magnetic run in fifty ended in another state."}, "notes": ["A learned potential took the relaxation's first steps, and DFT finished it. No distortion of lower symmetry was looked for, except any that an order of spins or orbitals brings, so the crystal may be unstable against one.", "The values with spin–orbit coupling rest on a further run, with no atom moved. All the others leave it out.", "The hull is built from a list of measured and predicted phases of these elements, in the same method. Most of those were relaxed by a learned potential and then loosely by DFT, which in a few left the potential's cell as it was.", "The formation energy leaves out zero-point energy, which matters with so much hydrogen.", "Our list of phases has no other structure of this formula, so none was compared.", "The gap in r²SCAN+rVV10 is typically 20 to 30% too narrow, by our tests.", "With spin–orbit coupling a gap in r²SCAN+rVV10 is usually too narrow, so it needn't be nearer the real one than the gap without."], "values": {"formation_energy_eV_per_atom": -0.644, "energy_above_hull_meV_per_atom": 7, "cohesive_energy_eV_per_atom": 2.81, "band_gap_eV": 4.04, "gap_is_direct": false, "least_direct_gap_eV": 4.29, "density_g_per_cm3": 2.86, "volume_Å3_per_atom": 19.5, "magnetic_order": "none", "formation_energy_with_spin_orbit_eV_per_atom": -0.639, "band_gap_with_spin_orbit_eV": 3.83, "least_direct_gap_with_spin_orbit_eV": 4.0, "dimensions_of_bonding": 2, "is_polar": false, "nearest_neighbours_Å": {"H–S": 1.35, "Li–S": 2.58, "H–I": 2.72}, "neighbours": {"Li": "2 S at 2.58 Å (180° apart) and 4 I at 3.01 Å [LiS₂I₄ octahedron, angles 82 to 98°]", "H": "1 S at 1.35 Å, facing 1 I at 2.72 Å (S–H···I 159°)", "S": "2 H at 1.35 Å (92° apart) and 2 Li at 2.58 Å (Li–S–Li 87°)", "I": "2 H at 2.72 Å (bonded to other atoms) and 4 Li at 3.01 Å"}, "shortest_distances_of_other_pairs_Å": {"Li–Li": 3.56}, "lowest_mixture_of_other_formulas": [{"formula": "H2S", "space_group": "Pbcm", "share_of_atoms": 0.6, "formation_energy_eV_per_atom": -0.175, "structure_is_from": "the Materials Project"}, {"formula": "LiI", "space_group": "Fm-3m", "share_of_atoms": 0.4, "formation_energy_eV_per_atom": -1.365, "structure_is_from": "the Materials Project"}], "energy_above_that_mixture_meV_per_atom": 7}, "structure": {"cell": {"a": 7.11, "b": 4.274, "c": 6.415}, "sites": [["Li", "2a", 0, 0, 0], ["H", "4k", 0.25, 0.2282, 0.4374], ["S", "2e", 0.25, 0, 0.2907], ["I", "2f", 0.25, 0.5, 0.8215]], "relaxed_in": "r²SCAN+rVV10", "before_relaxation": {"source": "a calculated one, made by putting other elements into a structure from the Materials Project or the Crystallography Open Database and relaxing it with the learned potential PET-OMat", "space_group": "Pmma", "cell": {"a": 7.289, "b": 4.383, "c": 6.443}, "sites": [["Li", "2a", 0, 0, 0], ["H", "4k", 0.25, 0.2225, 0.427], ["S", "2e", 0.25, 0, 0.2792], ["I", "2f", 0.25, 0.5, 0.8146]]}}, "notes_on_the_results": {"notes": ["Through its 2 S and 4 I, Li shares faces with 2 Li, edges with 2 Li, and corners with 4 Li (Li–I–Li 135°).", "The strongest bonds, judged by their lengths, form layers, and the shortest contact between those is H–I at 2.72 Å.", "The formation energy is relative to bcc Li, H₂ molecules, orthorhombic S₈ and solid I₂.", "No moments survive from a start with parallel spins.", "The band gap is indirect, from Γ to the zone-boundary point k = (0, 0.5, 0.5). The least direct gap lies at a point near k = (0.21, 0.5, 0.5). Here k is in the reciprocal axes of the conventional cell."]}, "run_times": {"relaxation_and_ground_state": ["r²SCAN+rVV10 single point, 2 runs (10 atoms): 7 s (45 k-points) and 14 s (48 k-points, spin-polarised) on 4 vCPUs (Intel Xeon).", "r²SCAN+rVV10 relaxation (10 atoms, 48 k-points, 7 steps): 19 s on 4 vCPUs (Intel Xeon).", "r²SCAN+rVV10 relaxation (10 atoms, 192 k-points, 2 steps): 10 s on 16 vCPUs (Intel Xeon).", "r²SCAN+rVV10 single point with band energies (10 atoms, 48 k-points, bands at 87 k-points): 7 s on 16 vCPUs (Intel Xeon).", "r²SCAN+rVV10 single point with band energies, 2 runs (10 atoms, 48 k-points): 9 s (bands at 7 k-points) and 11 s (bands at 27 k-points) on 4 vCPUs (Intel Xeon).", "r²SCAN+rVV10+SOC single point with band energies, 2 runs (10 atoms, 45 k-points): 7 s (bands at 13 k-points) and 12 s (with a search for the band edges over many further k-points) on 16 vCPUs (Intel Xeon).", "Together these used 14 vCPU-minutes."]}}